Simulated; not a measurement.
{"formula": "Sc3HfZn2", "space_group": "P4/mmm", "property": "relaxed structure and formation energy", "method": {"name": "r²SCAN", "program": "dft", "known_error": "On alloys and other crystals with few anions or none in our tests, it missed measured formation enthalpies by 0.05 eV per atom and volumes by 1.5% on average. Its competing phases and elements may have used any of our builds. Put on one zero, their energies agreed within 0.13 meV per atom in nine of ten, but about one magnetic run in fifty ended in another state."}, "notes": ["A learned potential took the relaxation's first steps, and DFT finished it. No distortion of lower symmetry was looked for, except any that an order of spins or orbitals brings, so the crystal may be unstable against one.", "The values with spin–orbit coupling rest on a further run, with no atom moved. All the others leave it out.", "The hull is built from a list of measured and predicted phases of these elements, in the same method. Most of those were relaxed by a learned potential and then loosely by DFT, which in a few left the potential's cell as it was.", "In our tests the cohesive energies of 22 transition metals missed by 0.4 eV per atom on average, and a compound carries its elements' errors in proportion.", "The states at the Fermi level are averaged over about 0.1 eV.", "A label such as Sc1 counts that element's sites, in the structure's order.", "The formation energy is relative to hcp Sc (ferromagnetic in r²SCAN, unlike the real metal; the moments lower that metal by about 40 meV per Sc atom), hcp Hf and hcp Zn.", "Our list of phases has no other structure of this formula, so none was compared."], "values": {"formation_energy_eV_per_atom": -0.239, "energy_above_hull_meV_per_atom": 44, "cohesive_energy_eV_per_atom": 3.8, "band_gap_eV": 0.0, "states_at_fermi_level_per_eV_per_atom": 0.86, "unenhanced_sommerfeld_coefficient_mJ_per_K2_per_mol_of_atoms": 2.03, "density_g_per_cm3": 6.11, "volume_Å3_per_atom": 20.12, "magnetic_order": "none", "formation_energy_with_spin_orbit_eV_per_atom": -0.241, "band_gap_with_spin_orbit_eV": 0.0, "states_at_fermi_level_with_spin_orbit_per_eV_per_atom": 0.86, "dimensions_of_bonding": 3, "is_polar": false, "nearest_neighbours_Å": {"Sc–Zn": 2.87, "Sc–Hf": 3.2}, "neighbours": {"Sc1": "8 Zn at 2.87 Å and 6 Sc (4 at 3.24 and 2 at 3.51 Å)", "Sc2": "4 Zn at 2.91 Å, 4 Hf at 3.20 Å and 5 Sc (4 at 3.24 and 1 at 3.51 Å)", "Hf": "8 Sc at 3.20 Å and 4 Hf at 3.24 Å [cuboctahedron]", "Zn": "8 Sc (4 at 2.87 and 4 at 2.91 Å) and 4 Zn at 3.24 Å"}, "lowest_mixture_of_other_formulas": [{"formula": "Sc2Zn", "space_group": "Pnma", "share_of_atoms": 0.5, "formation_energy_eV_per_atom": -0.295, "structure_is_from": "OQMD"}, {"formula": "ScZn", "space_group": "Pm-3m", "share_of_atoms": 0.333, "formation_energy_eV_per_atom": -0.407, "structure_is_from": "the Materials Project"}, {"formula": "Hf", "share_of_atoms": 0.167}], "energy_above_that_mixture_meV_per_atom": 44}, "structure": {"cell": {"a": 3.241, "c": 11.495}, "sites": [["Sc", "1a", 0, 0, 0], ["Sc", "2g", 0, 0, 0.3056], ["Hf", "1d", 0.5, 0.5, 0.5], ["Zn", "2h", 0.5, 0.5, 0.1497]], "relaxed_in": "r²SCAN", "before_relaxation": {"source": "a calculated one from the Alexandria database", "space_group": "P4/mmm", "cell": {"a": 3.244, "c": 11.575}, "sites": [["Sc", "1a", 0, 0, 0], ["Sc", "2g", 0, 0, 0.31], ["Hf", "1d", 0.5, 0.5, 0.5], ["Zn", "2h", 0.5, 0.5, 0.1514]]}}, "notes_on_the_results": {"notes": ["No lower state came from starting with parallel or opposed spins."]}, "run_times": {"relaxation_and_ground_state": ["The learned potential PET-MAD, first guess at the structure, which DFT may not use (6 atoms): 11 s on 4 vCPUs (AMD EPYC).", "r²SCAN single point, 14 runs: from 8 s (6 atoms, 400 k-points, light settings) to 32 s (12 atoms, 200 k-points, spin-polarised, light settings) on 4 vCPUs (AMD EPYC), summing to 4.0 min.", "r²SCAN single point, 2 runs (12 atoms, spin-polarised, light settings): 11 s (196 k-points) and 11 s (200 k-points) on 16 vCPUs (AMD EPYC).", "r²SCAN relaxation (6 atoms, 324 k-points, 5 steps): 14 s on 4 vCPUs (AMD EPYC).", "r²SCAN relaxation (6 atoms, 726 k-points, 4 steps): 10 s on 16 vCPUs (AMD EPYC).", "r²SCAN single point with band energies (6 atoms, 392 k-points, bands at 164 k-points): 17 s on 4 vCPUs (AMD EPYC).", "r²SCAN single point with density of states (6 atoms, 243 k-points, 1,944-point k-mesh for the density of states): 12 s on 4 vCPUs (AMD EPYC).", "r²SCAN+SOC single point with density of states (6 atoms, 243 k-points, 1,944-point k-mesh for the density of states): 13 s on 16 vCPUs (AMD EPYC).", "Together these used 31 vCPU-minutes."]}}